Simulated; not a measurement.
{"material": "amorphous SiO₂/largely crystalline HfO₂ with an oxide layer of 75% La and 25% Zr", "family": "dipole layers between amorphous silica and largely crystalline hafnia", "design": {"dopant": "La", "codopant": "Zr", "share": 25}, "added_cations_1e14_per_cm2": {"La": 5.44, "Zr": 1.81}, "method": "Learned potentials made this structure. NEP89 quenched the two films, and PET-MAD relaxed them, and then, with every mass set to 25 u, melted the middle of the stack at 5000 K, held it at 3200 K for 4.5 ps, cooled it to 1400 K in 9 ps and then to 100 K, and relaxed it. r²SCAN at 500 eV (PAW, Γ point, dipole correction) then relaxed it for up to 12 steps, towards 0.12 eV/Å. Atoms tagged 0 stayed where the potentials put them, and those tagged 2 moved as one body. The undoped stacks' and crystalline oxides' values were calculated beforehand in the DFT code, with the same PAW files. A threshold shift is the vacuum step of a blank, which is the same stack with a layer of HfO₂, less this stack's.", "check_against_measurements": "This method missed its check: for six elements, differences between mean shifts were 0.32 V off, where 0.25 was allowed and predicting no change gives 0.44. That supports a large change's direction, and not its size. The other quantities are unchecked. No measured shift was compared for Zr.", "limits": "There is no silicon channel, gate metal or fixed charge, and the layer was put at the interface by hand. The potentials have no explicit long-range electrostatics. PET-MAD's energies favour large dipoles more than r²SCAN's do, so it probably exaggerates differences between layers. The slab's free faces can set its gap. The melt's height is fixed by an assumed volume for each oxide, which the added thickness mostly repeats.", "note": "This is one small glass. Its step scatters from glass to glass by 0.6 to 1.2 V, depending on the layer, so only the mean of many is a prediction. A state's shares are as the DFT code divides it among the atoms, and another division would give other shares.", "zero_of_the_shifts": "The blank only adds HfO₂ to HfO₂, which should shift nothing, yet its vacuum step lies 0.26 ± 0.05 V from that of the stack with no layer, for an unknown cause. So the zero of these shifts is unsure by about that much, and those from the blank were mostly more negative than the measured ones.", "threshold_shift_of_all_cells_V": {"mean": -0.582, "standard_error": 0.071, "cells": 128, "mean_from_the_stack_with_no_layer": -0.317}, "r2SCAN": {"vacuum_step_hafnia_less_silica_eV": -0.279, "slab_gap_eV": 4.407, "highest_filled_state_shares": {"O": 0.95, "Si": 0.0, "Hf": 0.04, "La": 0.01, "Zr": 0.0}, "lowest_empty_state_shares": {"O": 0.64, "Si": 0.18, "Hf": 0.01, "La": 0.15, "Zr": 0.01}, "threshold_shift_V": -1.011, "largest_force_left_eV_per_angstrom": 0.072, "dopants": {"La": {"effective_coordination_number": 5.22, "oxygen_bond_angstrom": 2.399, "share_of_its_oxygens_on_Si": 0.34, "share_of_its_oxygens_on_Hf": 0.72}, "Zr": {"effective_coordination_number": 5.62, "oxygen_bond_angstrom": 2.1, "share_of_its_oxygens_on_Si": 0.25, "share_of_its_oxygens_on_Hf": 0.75}}, "Si_O_Si_bridges": 42, "oxygens_on_one_Si": 12, "O_O_bonds": 0}, "structure_from_the_learned_potentials": {"cell_angstrom": [10.5, 10.5, 30.0], "elements": "O Si O Si O O O Si Si Si Si O O O O O O O Si O O O O O O O O Si Si O O O Si Si Si Si O O O O O Si O Si Si O O Si O O O Si Si Si O O Si O O O O O O O O O O Si Si O O Si O O O Hf Hf O O O O Hf Hf O O Hf O O O Hf Hf O Hf O O O O O O Hf Hf Hf O Hf Hf O O O O O O O O O Hf Hf Hf O O O O Hf Hf O O O Hf O O Hf O Hf Hf O Hf O O O O Hf O O O O O O O O La O O La O O La O Zr Zr O La La O O O La", "tags": "000111001000100001110011001000101100001100001110000111111100111110111110122111221122221221111121112222111211111111122221222222111121212122122222111111111111111111111", "positions_angstrom": [[5.39, 8.342, 6.023], [2.246, 3.444, 6.107], [2.34, 6.485, 8.091], [2.487, 7.996, 12.021], [0.884, 9.936, 14.821], [5.839, 10.372, 12.52], [1.194, 2.421, 5.39], [0.856, 8.887, 6.606], [8.944, 3.994, 9.559], [4.861, 2.137, 6.722], [2.404, 6.354, 6.462], [0.125, 1.775, 7.715], [9.396, 9.688, 10.892], [1.341, 10.381, 6.168], [5.27, 7.155, 8.339], [6.27, 3.005, 6.734], [5.158, 4.375, 8.582], [1.238, 4.586, 11.519], [2.754, 1.727, 10.994], [10.431, 1.972, 14.447], [3.773, 2.955, 5.815], [7.704, 4.504, 8.618], [7.566, 1.936, 12.224], [6.43, 8.426, 14.848], [3.962, 6.274, 6.093], [1.108, 8.76, 8.203], [2.41, 8.033, 10.392], [6.443, 4.4, 7.586], [5.823, 9.786, 6.637], [7.312, 9.922, 6.048], [7.171, 0.305, 10.179], [1.628, 7.661, 5.867], [5.752, 6.365, 17.16], [6.86, 0.93, 13.31], [0.986, 2.712, 8.695], [5.941, 8.342, 9.194], [6.418, 5.698, 6.594], [5.719, 9.681, 8.266], [3.853, 0.498, 10.768], [2.687, 6.505, 12.609], [4.353, 1.982, 8.273], [0.433, 1.247, 6.211], [5.031, 0.62, 6.163], [8.786, 10.09, 6.601], [0.655, 8.403, 14.342], [5.248, 8.633, 10.628], [3.647, 9.003, 12.524], [1.553, 7.498, 9.105], [9.752, 8.802, 6.338], [9.444, 0.815, 5.749], [1.853, 4.984, 5.772], [1.454, 5.46, 12.91], [0.015, 5.614, 11.035], [4.646, 9.838, 11.557], [1.157, 8.576, 12.767], [2.118, 1.52, 12.447], [7.33, 1.825, 10.632], [3.581, 3.089, 10.564], [0.121, 3.906, 9.342], [8.699, 10.322, 8.216], [7.544, 8.283, 9.525], [8.66, 2.462, 9.966], [5.965, 4.998, 16.414], [0.352, 6.654, 9.829], [1.541, 1.737, 9.881], [2.088, 3.343, 7.706], [0.006, 6.273, 12.558], [8.343, 9.749, 9.698], [4.73, 3.054, 9.431], [6.065, 2.683, 10.239], [9.003, 5.053, 10.788], [5.295, 6.881, 6.737], [8.109, 10.494, 13.733], [7.809, 0.573, 24.606], [7.481, 9.323, 22.793], [4.899, 5.646, 20.523], [2.034, 0.465, 18.952], [6.188, 4.045, 20.982], [10.25, 0.578, 24.555], [4.952, 9.33, 22.597], [3.719, 1.665, 19.217], [9.954, 2.485, 16.223], [1.118, 4.073, 23.082], [2.558, 4.072, 24.608], [4.999, 7.578, 24.555], [8.954, 5.823, 24.182], [9.742, 0.801, 17.36], [7.809, 4.073, 24.61], [2.231, 2.323, 22.794], [8.12, 0.966, 18.603], [7.468, 7.579, 19.369], [5.867, 0.499, 20.905], [2.889, 3.337, 18.068], [5.934, 8.948, 18.807], [2.559, 0.572, 24.608], [5.841, 6.027, 18.794], [6.021, 1.768, 14.363], [1.0, 0.544, 20.893], [7.481, 2.324, 22.795], [3.703, 5.822, 24.183], [3.704, 9.322, 24.182], [6.368, 4.075, 23.083], [0.95, 7.623, 20.893], [10.375, 2.348, 20.441], [10.062, 9.359, 20.444], [2.231, 9.323, 22.793], [4.142, 2.694, 16.631], [3.754, 7.262, 20.413], [8.999, 0.678, 20.425], [0.526, 4.216, 20.925], [7.134, 0.048, 16.972], [1.298, 2.423, 19.037], [3.86, 4.127, 19.778], [2.614, 5.278, 17.525], [5.217, 2.338, 20.313], [1.118, 0.573, 23.082], [8.955, 2.324, 24.183], [10.25, 4.078, 24.552], [10.204, 2.33, 22.598], [8.594, 9.268, 18.824], [7.809, 7.573, 24.607], [1.119, 7.573, 23.08], [8.954, 9.323, 24.182], [2.558, 7.572, 24.606], [10.203, 9.332, 22.596], [10.202, 5.832, 22.597], [4.887, 9.132, 20.471], [0.326, 6.325, 18.417], [2.062, 0.552, 17.035], [10.198, 6.054, 20.373], [2.231, 5.822, 22.793], [5.777, 9.084, 16.596], [6.368, 7.573, 23.082], [7.214, 7.263, 17.21], [6.368, 0.573, 23.081], [8.937, 7.748, 20.796], [7.481, 5.822, 22.796], [10.25, 7.578, 24.553], [6.217, 7.524, 20.986], [3.704, 2.322, 24.184], [4.953, 2.329, 22.599], [4.999, 4.077, 24.555], [5.0, 0.575, 24.554], [4.952, 5.832, 22.598], [9.066, 2.793, 19.006], [4.554, 7.419, 16.905], [9.533, 8.233, 14.393], [1.567, 4.806, 14.334], [9.711, 9.113, 16.784], [1.16, 7.352, 15.493], [3.323, 9.549, 19.403], [7.778, 4.416, 17.84], [0.713, 9.314, 18.734], [7.89, 2.492, 16.437], [2.382, 7.486, 18.609], [6.4, 2.19, 18.636], [5.924, 1.758, 16.38], [1.028, 5.312, 16.276], [9.693, 4.535, 16.366], [7.65, 8.281, 13.179], [10.362, 0.568, 12.708], [4.664, 0.101, 16.053], [8.379, 5.727, 19.59], [1.419, 3.205, 16.508], [2.636, 1.331, 15.138]]}, "structure_after_r2SCAN": {"cell_angstrom": [10.5, 10.5, 30.0], "elements": "O Si O Si O O O Si Si Si Si O O O O O O O Si O O O O O O O O Si Si O O O Si Si Si Si O O O O O Si O Si Si O O Si O O O Si Si Si O O Si O O O O O O O O O O Si Si O O Si O O O Hf Hf O O O O Hf Hf O O Hf O O O Hf Hf O Hf O O O O O O Hf Hf Hf O Hf Hf O O O O O O O O O Hf Hf Hf O O O O Hf Hf O O O Hf O O Hf O Hf Hf O Hf O O O O Hf O O O O O O O O La O O La O O La O Zr Zr O La La O O O La", "tags": "000111001000100001110011001000101100001100001110000111111100111110111110122111221122221221111121112222111211111111122221222222111121212122122222111111111111111111111", "positions_angstrom": [[5.39, 8.342, 6.023], [2.246, 3.444, 6.107], [2.34, 6.485, 8.091], [2.455, 8.085, 12.022], [0.614, 10.166, 14.675], [5.857, 10.458, 12.443], [1.194, 2.421, 5.39], [0.856, 8.887, 6.606], [8.952, 4.005, 9.555], [4.861, 2.137, 6.722], [2.404, 6.354, 6.462], [0.125, 1.775, 7.715], [9.305, 9.751, 10.931], [1.341, 10.381, 6.168], [5.27, 7.155, 8.339], [6.27, 3.005, 6.734], [5.158, 4.375, 8.582], [1.206, 4.672, 11.534], [2.733, 1.768, 10.991], [10.317, 2.265, 14.37], [3.773, 2.955, 5.815], [7.704, 4.504, 8.618], [7.641, 1.921, 12.182], [6.168, 8.735, 14.761], [3.962, 6.274, 6.093], [1.108, 8.76, 8.203], [2.391, 8.059, 10.385], [6.443, 4.4, 7.586], [5.823, 9.786, 6.637], [7.312, 9.922, 6.048], [7.12, 0.342, 10.101], [1.628, 7.661, 5.867], [5.56, 6.737, 16.991], [6.817, 1.022, 13.304], [0.986, 2.712, 8.695], [5.941, 8.342, 9.194], [6.418, 5.698, 6.594], [5.719, 9.681, 8.266], [3.832, 0.547, 10.758], [2.66, 6.601, 12.614], [4.353, 1.982, 8.273], [0.433, 1.247, 6.211], [5.031, 0.62, 6.163], [8.786, 10.09, 6.601], [0.531, 8.591, 14.268], [5.244, 8.668, 10.616], [3.647, 9.064, 12.498], [1.553, 7.498, 9.105], [9.752, 8.802, 6.338], [9.444, 0.815, 5.749], [1.853, 4.984, 5.772], [1.405, 5.587, 12.911], [-0.017, 5.682, 11.028], [4.643, 9.888, 11.534], [1.13, 8.704, 12.727], [2.074, 1.62, 12.432], [7.32, 1.837, 10.604], [3.548, 3.132, 10.538], [0.121, 3.906, 9.342], [8.699, 10.322, 8.216], [7.54, 8.294, 9.508], [8.652, 2.472, 9.94], [5.78, 5.4, 16.194], [0.318, 6.669, 9.776], [1.537, 1.733, 9.864], [2.088, 3.343, 7.706], [-0.027, 6.406, 12.502], [8.307, 9.773, 9.7], [4.72, 3.061, 9.436], [6.039, 2.706, 10.281], [8.995, 5.069, 10.774], [5.295, 6.881, 6.737], [8.036, 10.615, 13.845], [7.662, 0.909, 24.439], [7.334, 9.659, 22.626], [4.737, 5.976, 20.366], [1.851, 0.794, 18.809], [6.042, 4.384, 20.807], [10.102, 0.914, 24.388], [4.805, 9.666, 22.43], [3.549, 1.993, 19.062], [9.723, 2.841, 16.11], [0.971, 4.409, 22.915], [2.411, 4.408, 24.441], [4.852, 7.914, 24.388], [8.807, 6.159, 24.015], [9.481, 1.171, 17.25], [7.662, 4.409, 24.444], [2.084, 2.659, 22.627], [7.88, 1.281, 18.536], [7.303, 7.915, 19.204], [5.727, 0.846, 20.722], [2.72, 3.674, 17.96], [5.767, 9.304, 18.67], [2.412, 0.908, 24.441], [5.661, 6.347, 18.618], [5.912, 1.964, 14.193], [0.823, 0.863, 20.73], [7.334, 2.661, 22.628], [3.556, 6.159, 24.016], [3.557, 9.658, 24.015], [6.221, 4.411, 22.916], [0.784, 7.945, 20.716], [10.186, 2.685, 20.286], [9.887, 9.688, 20.296], [2.084, 9.659, 22.626], [3.946, 3.062, 16.481], [3.606, 7.601, 20.247], [8.82, 1.006, 20.318], [0.341, 4.549, 20.76], [6.905, 0.418, 16.853], [1.132, 2.742, 18.931], [3.687, 4.442, 19.682], [2.483, 5.604, 17.438], [5.032, 2.681, 20.172], [0.97, 0.909, 22.916], [8.808, 2.66, 24.016], [10.102, 4.415, 24.385], [10.056, 2.666, 22.431], [8.402, 9.62, 18.694], [7.662, 7.909, 24.44], [0.971, 7.91, 22.913], [8.807, 9.659, 24.015], [2.411, 7.908, 24.439], [10.055, 9.668, 22.429], [10.055, 6.168, 22.43], [4.714, 9.458, 20.317], [0.18, 6.614, 18.244], [1.791, 0.87, 16.888], [10.028, 6.384, 20.215], [2.084, 6.158, 22.626], [5.536, 9.464, 16.488], [6.221, 7.909, 22.915], [7.016, 7.638, 17.061], [6.22, 0.909, 22.914], [8.768, 8.068, 20.636], [7.334, 6.158, 22.629], [10.102, 7.914, 24.386], [6.062, 7.855, 20.819], [3.556, 2.658, 24.017], [4.806, 2.665, 22.432], [4.852, 4.413, 24.388], [4.852, 0.911, 24.387], [4.805, 6.168, 22.431], [8.848, 3.109, 18.863], [4.343, 7.789, 16.81], [9.429, 8.293, 14.3], [1.455, 4.979, 14.347], [9.519, 9.515, 16.628], [1.099, 7.636, 15.454], [3.164, 9.9, 19.24], [7.534, 4.736, 17.693], [0.52, 9.647, 18.576], [7.669, 2.869, 16.194], [2.214, 7.845, 18.449], [6.195, 2.555, 18.462], [5.733, 2.103, 16.228], [0.83, 5.64, 16.268], [9.475, 4.882, 16.254], [7.487, 8.358, 13.195], [10.202, 0.776, 12.684], [4.437, 0.472, 15.913], [8.23, 6.076, 19.382], [1.18, 3.539, 16.498], [2.406, 1.763, 15.037]]}, "run_times": ["melt and quench of 2 cells with the learned potential PET-MAD, 64 runs (165 atoms): 2,070 to 5,464 s each on 4 vCPUs (AMD EPYC, Intel Xeon).", "r²SCAN relaxation, 128 runs (165 atoms): 116 to 907 s each on 16 vCPUs (AMD EPYC, Intel Xeon).", "HSE06 single point, 4 runs (165 atoms): 551 to 879 s each on 16 vCPUs (AMD EPYC, Intel Xeon)."]}